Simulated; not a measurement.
{"formula": "Rb2Se2S", "space_group": "Cmc2_1", "property": "Bader charges", "method": {"name": "r²SCAN+rVV10, with Bader's analysis of the density", "program": "our DFT code", "known_error": "In our tests on over 100 crystals, our DFT code's and VASP's mean charges of an element differed by 0.01 e in the median, and by about 0.3 e at most, in perchlorates, where our DFT code's match a calculation with all the electrons."}, "notes": ["A Bader charge is not an oxidation state: in a salt it's usually smaller, and in an alloy it also counts how the atoms share the space.", "Our own script averages the atoms' charges, and gives any maximum of the density on a bond between two like atoms of a non-metal or metalloid to those atoms.", "The remaining notes are on the crystal's structure and ground state.", "The gap in r²SCAN+rVV10 is typically 20 to 30% too narrow, by our tests."], "structure": {"cell": {"a": 7.661, "b": 11.025, "c": 7.691}, "sites": [["Rb", "4a", 0, 0.089, 0], ["Rb", "4a", 0, 0.3984, 0.2494], ["Se", "8b", 0.2365, 0.3432, 0.8616], ["S", "4a", 0, 0.3048, 0.6969]], "relaxed_in": "r²SCAN+rVV10", "starting_structure": "a calculated one, made by putting other elements into a structure from the Materials Project or the Crystallography Open Database and relaxing it with the learned potential PET-OMat"}, "values": {"mean_charges_e": {"Rb": 0.8, "Se": -0.59, "S": -0.41}, "mean_basin_volumes_Å3": {"Rb": 28.8, "Se": 38.1, "S": 28.5}}, "ground_state": {"method": "r²SCAN+rVV10", "program": "our DFT code", "energy_above_hull_meV_per_atom": 32, "magnetic_order": "none"}, "run_times": {"this_property": ["Our DFT code, r²SCAN+rVV10 single point with Bader charges (10 atoms, 128 k-points): 38 s on 4 vCPUs (Intel Xeon)."]}}